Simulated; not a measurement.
{"formula": "Ca2SnGeN4", "space_group": "Pmn2_1", "property": "orbital make-up of the electronic states", "method": {"name": "r²SCAN, with Löwdin's projections of the states", "program": "our DFT code", "known_error": "In our tests on 61 crystals, our DFT code and VASP agreed within 0.05 eV on a centre and 1 point on a share nine times in ten, but another choice of orbitals often changes a share by 10 to 60% of itself, and typically moves a centre by 0.1 eV, or by 0.3 for an early metal's d and 0.7 for a metal's p."}, "notes": ["Our DFT code projects the states on free atoms' orbitals, made orthogonal by Löwdin's method, and our own script averages over energy, so counts and shares are approximate.", "A shell's centre is the mean energy of the middle 80% of its filled states, over all its element's atoms, and its marks are the means around their 10% and 90% points. Its count includes its share of the bonds, so a formally empty shell has one too.", "What a shell has below the lowest energy that is counted, as in the 2s bands of N, O and F, is left out, so its count can be short.", "Energies are from the valence-band top, and states are counted down to −12 eV, or −17 for Sn 5s and Ge 4s. A shell may have gaps between its marks, so its centre is a mean and needn't be a level. Weight in a distant band can pull a mark far out, and the centre too.", "The shares of the highest filled and the lowest empty state are means over any states that are degenerate with them. Those within 0.3 eV can differ, since a flatter band nearby can outweigh that state.", "The empty d shell of Ca is projected on for the shares, and not for the counts.", "The d shell of Ca is wide enough to take in part of the neighbours' states, so its weight in the filled states can be too high.", "These states are calculated without spin–orbit coupling, which would split Sn 5p.", "The remaining notes are on the crystal's structure and ground state.", "The gap in r²SCAN is typically 20 to 30% too narrow, by our tests."], "caution": "Some of these results are doubtful; see the notes after them.", "values": {"filled_shells": {"Sn 5s": {"electrons_per_atom": 1.0, "centre_eV": -7.89, "lower_mark_eV": -14.4, "upper_mark_eV": -4.1}, "Sn 5p": {"electrons_per_atom": 1.3, "centre_eV": -3.02, "lower_mark_eV": -5.3, "upper_mark_eV": -1.4}, "Ge 4s": {"electrons_per_atom": 1.0, "centre_eV": -9.98, "lower_mark_eV": -15.1, "upper_mark_eV": -5.2}, "Ge 4p": {"electrons_per_atom": 1.2, "centre_eV": -3.4, "lower_mark_eV": -5.3, "upper_mark_eV": -2.0}, "N 2p": {"electrons_per_atom": 4.5, "centre_eV": -1.8, "lower_mark_eV": -5.0, "upper_mark_eV": -0.3}}, "shares_within_0.3_eV_of_the_valence_band_top_percent": {"N 2p": 89, "Ca 3d": 7, "the rest": 3}, "shares_within_0.3_eV_of_the_conduction_band_bottom_percent": {"N 2p": 14, "Sn 5s": 11, "Ca 3d": 7, "Sn 5p": 5, "Ge 4s": 4, "Ge 4p": 2, "the rest": 56}, "shares_of_the_highest_filled_state_percent": {"N 2p": 90, "Ca 3d": 8, "the rest": 2}, "shares_of_the_lowest_empty_state_percent": {"Sn 5s": 11, "N 2p": 8, "Ca 3d": 7, "Ge 4s": 5, "Sn 5p": 4, "Ge 4p": 2, "the rest": 63}}, "structure": {"cell": {"a": 6.753, "b": 6.608, "c": 5.441}, "sites": [["Ca", "4b", 0.2484, 0.1703, 0], ["Sn", "2a", 0, 0.3564, 0.4799], ["Ge", "2a", 0, 0.6546, 0.9745], ["N", "2a", 0, 0.3951, 0.1025], ["N", "2a", 0, 0.6341, 0.6358], ["N", "4b", 0.234, 0.8088, 0.053]], "relaxed_in": "r²SCAN", "starting_structure": "a calculated one from the Alexandria database"}, "ground_state": {"method": "r²SCAN", "program": "our DFT code", "energy_above_hull_meV_per_atom": 96, "magnetic_order": "none"}, "notes_on_the_results": {"notes": ["The rest of the states lies in shells that aren't named, such as most elements' outer s, or in no orbital, as between the atoms. At the conduction-band bottom it is so large that the named shells are a poor description. Most metals' empty p shells aren't projected on, so their neighbours' counts and shares take in part of that weight."]}, "run_times": {"this_property": ["Our DFT code, r²SCAN single point with density of states, 2 runs (16 atoms, 80 k-points, 720-point k-mesh for the density of states): 35 to 42 s each on 16 vCPUs (AMD EPYC).", "Of these, the runs added for the analysis of the shells (methods run: r²SCAN) used 9.3 vCPU-minutes.", "Of these, the runs added for the analysis of the band edges (methods run: r²SCAN) used 11 vCPU-minutes.", "A calculation may also rest on runs that weren't added for it."]}}